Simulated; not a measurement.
{"material": "amorphous Sb₂₉Ge₂₆Te₄₀Se₅", "family": "selector and phase-change alloys", "design": {"base": "Te", "second": "Se", "second_percent": 5, "third": "Sb", "third_percent": 29, "fourth": "Ge", "fourth_percent": 26}, "nominal_atomic_percent": {"Ge": 26.0, "Sb": 29.0, "Se": 5.0, "Te": 40.0}, "method": "One cell of this glass, which learned potentials quenched from the melt and DFT then relaxed. One cell's values scatter about the glass's. The melts were cooled under a load, which was chosen to bring six trial glasses near their measured densities. So fast a quench leaves more disorder than a real glass has, and the composition may really crystallise or unmix. VASP then calculated the cells in r²SCAN+rVV10 at one k-point, without spin. A cell counts as relaxed if no force is over 0.15 eV/Å. A learned potential proposes how the ions follow a strain or a field, and directions in which it slides are pinned. That can leave one cell's modulus a fifth too high. The moduli are Voigt's averages, an upper bound. Neighbours are counted within 0.4 Å of the sum of their covalent radii but not across four-membered rings, and their means are over the atoms. The mean bond length averages each kind of bond's median. The formation energy is from the elements' crystals and molecules, whose runs had their own cutoff and k-meshes, with no correction. The electrons' responses are plain r²SCAN's. The spectrum is of independent electrons on a finer mesh, with the empty bands raised by HSE06's shift. Tauc's line is fitted where α is 100,000 to 400,000 per cm. The index is at 1550 nm, from that spectrum alone. The index leaves out the defects' absorption, below the Tauc gap or under 0.25 eV in r²SCAN. A nearly gapless cell's index can be a fifth from the others'.", "check_against_measurements": {"summary": "Against measurements on chalcogenide films and glasses, this method's mean error, and its root-mean-square error in a change, were: density 3% low and 4% (32 cases, and 1 with no value); Young's modulus 14% low and 20% (32 cases); index 7% high and 11% (18 cases); dielectric constant κ 4% high and 24% (8 cases, and 2 with no value); Tauc gap 22% low and 29% (27 cases). Over amorphous materials of all sorts, they were 1% high and 2% for 50 bond lengths, and 1% high and 13% for 53 coordination numbers. Between like materials the Tauc gap did no better than predicting no change. There were too few cases to judge dielectric constant κ. No formation energy or thermal conductivity was compared.", "properties": {"density": {"bar": "met", "least_change_taken_as_resolved": "10%"}, "Young's modulus": {"bar": "missed, with an error in a change of 20%, against a bar of 13% and 44% for predicting no change", "least_change_taken_as_resolved": "22%"}, "refractive index": {"bar": "missed, with an error in a change of 11%, against a bar of 3.5% and 22% for predicting no change", "least_change_taken_as_resolved": "13%"}, "mean bond length": {"bar": "missed, with an error in a change of 2.7% among films, against a bar of 2% and 22% for predicting no change", "least_change_taken_as_resolved": "4%"}, "mean coordination number": {"bar": "missed, with an error in a change of 13% (15% among films), against a bar of 10% and 69% for predicting no change", "least_change_taken_as_resolved": "17%"}}, "failed": {"Tauc gap, between like materials": "an error in a change of 29%, against a bar of 9% and 24% for predicting no change"}}, "atoms_in_the_cell": {"Ge": 27, "Sb": 30, "Se": 5, "Te": 41}, "density_g_per_cm3": 5.684, "youngs_modulus_gpa": 27.295, "mean_coordination": 2.874, "mean_bond_length_angstrom": 2.741, "formation_energy_ev_per_atom": 0.034, "refractive_index": 4.773, "tauc_gap_ev": 0.496, "bulk_modulus_gpa": 21.665, "shear_modulus_gpa": 10.579, "hse06_gap_between_levels_at_gamma_ev": 0.571, "failures": ["It gave no response to a field. Its gap in r²SCAN is under 0.25 eV, which is too narrow for a finite field."], "structure_from_the_learned_potential": {"cubic_cell_side_angstrom": 14.755, "positions_angstrom": {"Ge": [[9.14, 8.527, 13.731], [4.596, 2.583, 7.901], [6.685, 4.433, 13.41], [5.568, 7.454, 10.801], [4.233, 14.196, 9.768], [8.924, 9.443, 9.056], [2.867, 11.531, 12.107], [2.655, 1.267, 13.182], [12.09, 10.978, 14.486], [11.162, 1.67, 11.191], [5.989, 5.807, 9.027], [8.875, 0.75, 11.724], [10.028, 13.511, 8.47], [1.49, 12.157, 14.136], [12.8, 3.864, 11.068], [9.211, 9.178, 4.745], [13.123, 12.372, 6.885], [12.604, 6.726, 9.424], [3.345, 7.338, 12.107], [9.715, 5.975, 1.571], [3.53, 6.92, 5.457], [3.641, 8.464, 2.28], [8.475, 10.526, 6.735], [2.31, 2.058, 7.169], [1.178, 14.579, 14.529], [6.149, 0.792, 8.726], [13.503, 0.208, 14.14]], "Sb": [[5.925, 7.182, 6.685], [8.253, 2.742, 7.191], [0.217, 9.431, 9.095], [8.913, 13.094, 6.046], [6.985, 11.026, 1.764], [1.975, 14.266, 6.348], [0.327, 2.723, 8.816], [2.42, 4.634, 0.751], [8.439, 1.985, 1.327], [13.441, 6.697, 13.883], [13.512, 1.418, 4.276], [1.71, 0.529, 2.275], [5.836, 10.059, 6.998], [13.246, 9.303, 3.336], [14.384, 13.52, 3.281], [3.198, 12.348, 8.144], [2.079, 5.832, 7.42], [0.221, 6.958, 3.61], [10.262, 11.937, 12.675], [5.28, 0.584, 13.719], [13.756, 3.874, 6.514], [3.607, 13.284, 3.097], [0.441, 8.089, 12.05], [11.795, 8.496, 0.82], [1.093, 12.023, 10.083], [10.296, 3.891, 5.358], [8.412, 4.703, 9.379], [7.175, 7.568, 3.975], [14.191, 3.102, 1.971], [5.69, 0.449, 3.925]], "Se": [[5.808, 9.887, 4.098], [4.848, 12.915, 11.731], [2.406, 8.821, 4.484], [11.861, 4.42, 8.772], [4.222, 4.3, 9.583]], "Te": [[1.489, 3.594, 13.037], [0.19, 10.642, 6.361], [7.491, 7.49, 1.06], [8.65, 14.557, 14.156], [6.429, 9.827, 9.987], [10.959, 1.21, 8.568], [12.647, 5.218, 2.881], [11.883, 11.722, 9.047], [12.34, 2.452, 14.703], [11.434, 7.886, 5.031], [0.247, 5.719, 10.375], [4.503, 6.181, 14.289], [8.309, 4.591, 3.477], [5.621, 2.522, 1.047], [4.378, 5.91, 3.209], [9.279, 4.057, 14.317], [7.781, 10.839, 13.553], [8.199, 13.3, 10.32], [6.853, 2.397, 11.275], [14.191, 14.752, 7.513], [12.742, 14.355, 11.722], [4.492, 12.967, 0.453], [11.37, 5.986, 11.99], [7.753, 6.705, 12.072], [14.112, 11.036, 12.832], [12.349, 13.311, 1.192], [4.025, 9.568, 13.35], [5.775, 13.895, 6.498], [7.773, 13.614, 2.848], [2.076, 0.648, 10.713], [9.323, 7.073, 7.933], [10.615, 9.438, 11.298], [9.693, 10.593, 2.568], [2.791, 8.38, 8.692], [14.248, 6.743, 6.683], [1.337, 7.316, 0.911], [1.388, 10.923, 1.673], [1.658, 3.496, 5.077], [5.814, 3.677, 5.889], [11.5, 12.325, 4.882], [10.714, 1.306, 4.315]]}}, "structure_relaxed_by_dft": {"cubic_cell_side_angstrom": 14.863, "positions_angstrom": {"Ge": [[9.117, 8.531, 13.892], [4.581, 2.629, 8.075], [6.861, 4.494, 13.495], [5.525, 7.552, 10.843], [4.307, 14.382, 9.884], [9.032, 9.582, 9.151], [2.98, 11.638, 12.19], [2.757, 1.357, 13.257], [12.257, 11.006, 14.564], [11.181, 1.712, 11.343], [5.997, 5.879, 9.091], [8.902, 0.782, 11.802], [10.134, 13.545, 8.685], [1.484, 12.323, 14.074], [12.747, 3.883, 11.08], [9.218, 9.331, 4.757], [13.023, 12.453, 6.921], [12.627, 6.726, 9.476], [3.392, 7.418, 12.301], [9.762, 6.086, 1.628], [3.5, 7.035, 5.575], [3.709, 8.467, 2.393], [8.56, 10.657, 6.803], [2.3, 2.034, 7.261], [1.257, 14.731, 14.598], [6.228, 0.843, 8.806], [13.676, 0.197, 14.289]], "Sb": [[5.949, 7.335, 6.768], [8.255, 2.874, 7.156], [0.239, 9.599, 9.175], [8.961, 13.276, 6.274], [6.96, 11.193, 1.844], [2.085, 14.318, 6.451], [14.812, 2.493, 8.506], [2.572, 4.664, 0.793], [8.573, 2.109, 1.272], [13.666, 6.629, 13.985], [13.494, 1.164, 4.347], [1.619, 0.326, 2.342], [5.895, 10.187, 7.119], [13.27, 9.216, 3.233], [14.829, 12.876, 3.02], [3.306, 12.478, 8.289], [1.953, 5.955, 7.503], [0.128, 6.92, 3.701], [10.359, 11.978, 12.775], [5.405, 0.627, 13.763], [13.921, 3.581, 5.956], [3.867, 13.524, 3.087], [0.541, 7.949, 11.974], [11.959, 8.445, 0.723], [1.194, 12.149, 10.2], [10.311, 4.03, 5.35], [8.489, 4.805, 9.36], [7.19, 7.667, 4.045], [14.378, 2.997, 2.212], [5.869, 0.651, 3.878]], "Se": [[5.695, 9.875, 4.024], [4.93, 13.086, 11.838], [2.312, 8.847, 4.49], [11.752, 4.484, 8.853], [4.176, 4.454, 9.662]], "Te": [[1.599, 3.712, 13.166], [0.127, 10.888, 6.456], [7.472, 7.486, 1.084], [8.75, 14.764, 14.267], [6.438, 9.926, 10.011], [11.124, 1.113, 8.748], [12.692, 5.162, 2.854], [11.934, 11.638, 9.109], [12.534, 2.382, 0.192], [11.425, 7.964, 5.009], [0.163, 5.628, 10.382], [4.611, 6.238, 14.415], [8.304, 4.637, 3.479], [5.718, 2.616, 0.969], [4.445, 5.986, 3.357], [9.502, 4.163, 14.408], [7.902, 10.944, 13.776], [8.256, 13.344, 10.461], [6.924, 2.493, 11.365], [14.489, 14.539, 7.966], [12.86, 14.56, 11.887], [4.626, 13.117, 0.432], [11.492, 6.072, 12.127], [7.782, 6.864, 12.095], [14.247, 11.148, 12.857], [12.582, 13.267, 1.248], [4.019, 9.666, 13.544], [5.591, 14.253, 6.45], [7.866, 13.689, 2.974], [2.172, 0.821, 10.757], [9.224, 7.237, 7.876], [10.674, 9.445, 11.496], [9.689, 10.585, 2.501], [2.774, 8.51, 8.699], [14.298, 6.94, 6.696], [1.343, 7.228, 0.957], [1.475, 11.0, 1.5], [1.785, 3.496, 5.072], [5.773, 3.755, 5.987], [11.398, 12.523, 4.941], [10.713, 1.416, 4.342]]}}, "run_times": ["melt and quench on a learned NEP in LAMMPS, and an anneal on PET-MAD-S 1.6, 6 runs (97 to 103 atoms): 900 to 1,346 s each on 4 vCPUs (AMD EPYC).", "r²SCAN+rVV10 relaxation in VASP, 6 runs (97 to 103 atoms): 828 to 1,877 s each on 16 vCPUs (AMD EPYC, Intel Xeon).", "r²SCAN response to a field in VASP, 2 runs (97 to 103 atoms): 2,304 to 3,425 s each on 16 vCPUs (AMD EPYC).", "r²SCAN+rVV10 force constants in VASP, 2 runs (97 to 103 atoms): 698 to 723 s each on 16 vCPUs (AMD EPYC).", "r²SCAN+rVV10 elastic constants in VASP, 6 runs (97 to 103 atoms): 764 to 1,810 s each on 16 vCPUs (AMD EPYC).", "HSE06 levels in VASP, 4 runs (97 to 103 atoms): 138 to 336 s each on 16 vCPUs (AMD EPYC).", "r²SCAN optical spectrum in VASP, 4 runs (97 to 103 atoms): 615 to 882 s each on 16 vCPUs (AMD EPYC).", "r²SCAN response to a field in VASP, with no result, 2 runs: 69 to 80 s each on 16 vCPUs (AMD EPYC)."]}